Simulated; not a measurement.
{"formula": "Y6Au5", "space_group": "Immm", "property": "relaxed structure and formation energy", "method": {"name": "r²SCAN", "program": "our DFT code", "known_error": "On alloys and other crystals with few anions or none in our tests, it missed measured formation enthalpies by 0.05 eV per atom and volumes by 1.5% on average. Its competing phases and elements may have used any of our builds. Put on one zero, their energies agreed within 0.13 meV per atom in nine of ten, but about one magnetic run in fifty ended in another state."}, "notes": ["A learned potential took the relaxation's first steps, and DFT finished it. No distortion of lower symmetry was looked for, except any that an order of spins or orbitals brings, so the crystal may be unstable against one.", "The values with spin–orbit coupling rest on a further run, with no atom moved. All the others leave it out. In our tests on six compounds, our DFT code and VASP differed by 0.01 eV per atom on average in the coupling's effect on the formation energy.", "The hull is built from a list of measured and predicted phases of these elements, in the same method. Most of those were relaxed by a learned potential and then loosely by DFT, which in a few left the potential's cell as it was.", "In our tests the cohesive energies of 22 transition metals missed by 0.4 eV per atom on average, and a compound carries its elements' errors in proportion.", "The states at the Fermi level are averaged over about 0.1 eV.", "A label such as Y1 counts that element's sites, in the structure's order.", "The formation energy is relative to hcp Y (ferromagnetic in r²SCAN, unlike the real metal; the moments lower that metal by about 40 meV per Y atom) and fcc Au.", "Our list of phases has no other structure of this formula, so none was compared."], "structure": {"cell": {"a": 5.026, "b": 7.163, "c": 15.102}, "sites": [["Y", "4g", 0, 0.249, 0], ["Y", "8l", 0, 0.2503, 0.3349], ["Au", "2b", 0, 0.5, 0.5], ["Au", "4i", 0, 0, 0.1723], ["Au", "4j", 0.5, 0, 0.3395]], "relaxed_in": "r²SCAN", "before_relaxation": {"source": "a calculated one from the Alexandria database", "space_group": "Immm", "cell": {"a": 5.059, "b": 7.19, "c": 15.216}, "sites": [["Y", "4g", 0, 0.2495, 0], ["Y", "8l", 0, 0.2497, 0.335], ["Au", "2b", 0, 0.5, 0.5], ["Au", "4i", 0, 0, 0.1703], ["Au", "4j", 0.5, 0, 0.3393]]}}, "values": {"formation_energy_eV_per_atom": -0.81, "energy_above_hull_meV_per_atom": 80, "cohesive_energy_eV_per_atom": 4.61, "band_gap_eV": 0.0, "states_at_fermi_level_per_eV_per_atom": 0.66, "unenhanced_sommerfeld_coefficient_mJ_per_K2_per_mol_of_atoms": 1.57, "density_g_per_cm3": 9.27, "volume_Å3_per_atom": 24.71, "magnetic_order": "none", "formation_energy_with_spin_orbit_eV_per_atom": -0.843, "band_gap_with_spin_orbit_eV": 0.0, "states_at_fermi_level_with_spin_orbit_per_eV_per_atom": 0.63, "dimensions_of_bonding": 3, "is_polar": false, "nearest_neighbours_Å": {"Y–Au": 3.02}, "neighbours": {"Y1": "6 Au (2 at 3.02, 2 at 3.08 and 2 at 3.15 Å) and 6 Y (4 at 3.54, 1 at 3.57 and 1 at 3.60 Å)", "Y2": "7 Au at 3.04 to 3.18 Å and 6 Y (2 at 3.54, 1 at 3.58 and 3 at 3.59 Å)", "Au1": "8 Y (4 at 3.07 and 4 at 3.08 Å) and 4 Au at 3.62 Å", "Au2": "8 Y (2 at 3.04, 4 at 3.09 and 2 at 3.15 Å) and 6 Au (2 at 3.56, 2 at 3.59 and 2 at 3.62 Å)", "Au3": "8 Y (2 at 3.02, 4 at 3.09 and 2 at 3.18 Å) and 4 Au (2 at 3.56 and 2 at 3.59 Å)"}, "lowest_mixture_of_other_formulas": [{"formula": "YAu", "space_group": "Cmcm", "share_of_atoms": 0.727, "formation_energy_eV_per_atom": -0.957, "structure_is_from": "the Materials Project"}, {"formula": "Y2Au", "space_group": "Pnma", "share_of_atoms": 0.273, "formation_energy_eV_per_atom": -0.709, "structure_is_from": "the Materials Project"}], "energy_above_that_mixture_meV_per_atom": 80}, "notes_on_the_results": {"notes": ["No lower state came from starting with parallel spins."]}, "run_times": {"relaxation_and_ground_state": ["The learned potential PET-MAD, first guess at the structure, which DFT may not use (11 atoms): 22 s on 4 vCPUs (AMD EPYC).", "Our DFT code, r²SCAN single point, 5 runs (11 atoms): from 16 s (48 k-points, spin-polarised) to 39 s (320 k-points) on 4 vCPUs, summing to 2.4 min.", "Our DFT code, r²SCAN relaxation (11 atoms, 144 k-points, 4 steps): 5 s on 16 vCPUs (AMD EPYC).", "Our DFT code, r²SCAN single point with band energies (11 atoms, 160 k-points, bands at 162 k-points): 41 s on 16 vCPUs (Intel Xeon).", "Our DFT code, r²SCAN single point with density of states (11 atoms, 72 k-points, 576-point k-mesh for the density of states): 17 s on 16 vCPUs (Intel Xeon).", "Our DFT code, r²SCAN+SOC single point with density of states (11 atoms, 72 k-points, 576-point k-mesh for the density of states): 32 s on 16 vCPUs (AMD EPYC).", "Together these used 36 vCPU-minutes."]}}